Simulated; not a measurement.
{"formula": "CaPd2Si3", "space_group": "C2/m", "property": "optical response and colour of a metal", "method": {"name": "r²SCAN", "program": "dft", "known_error": "In our tests on 21 metals, its reflectance near 633 nm missed the measured one by 4 percentage points in the median, but by 19 to 28 in copper, TiN and AuAl₂, and in an earlier test by 38 in VN."}, "notes": ["The spectrum is that of independent particles, without local fields or spin–orbit coupling. The free electrons' damping isn't calculated, but taken as 0.1 eV. The transitions between bands are smeared by 0.1 eV, and their lifetimes, which would smooth peaks and dips, are left out.", "A reflectance is a flat surface's at normal incidence, and the colour is that of its mirror reflection in daylight. They and ε are means over polarisations. The film is free-standing and has that mean ε, and the sunlight is AM1.5G. The sphere is far smaller than the wavelength, and a value for a range is a mean over photon energy.", "The lowest plasmon is taken as the first energy at which ε₁ rises through zero with an ε₂ under 2, or under 5 if that zero is sharp. The strongest peak of energy loss can lie far higher. Over 8 eV ε₁ often grazes zero, so the plasmon can be many eV wide, and another zero could have counted. Its energy hasn't been tested against measurement."], "structure": {"cell": {"a": 15.921, "b": 4.062, "c": 9.674, "beta": 104.85}, "sites": [["Ca", "2a", 0, 0, 0], ["Ca", "4i", 0.1508, 0, 0.7082], ["Pd", "4i", 0.2044, 0, 0.0903], ["Pd", "4i", 0.347, 0, 0.5481], ["Pd", "4i", 0.4951, 0, 0.2408], ["Si", "2d", 0, 0.5, 0.5], ["Si", "4i", 0.0527, 0, 0.3705], ["Si", "4i", 0.2171, 0, 0.3514], ["Si", "4i", 0.3562, 0, 0.0614], ["Si", "4i", 0.3616, 0, 0.8145]], "relaxed_in": "r²SCAN", "starting_structure": "a guess, made by putting other elements into a known structure and scaling its cell"}, "values": {"unscreened_plasma_energy_of_free_electrons_eV": 3.91, "least_unscreened_plasma_energy_over_polarisations_eV": 2.39, "polarisation_of_plasmon_and_onset": "in the direction in which the crystal conducts best", "lowest_plasmon_eV": 16.75, "interband_onset_eV": null, "reflectance_percent": {"450 nm": 48, "550 nm": 55, "633 nm": 58, "650 nm": 58}, "permittivity_at_633_nm": {"ε1": -4.0, "ε2": 18}, "interband_ε2": {"0.5 eV": 83, "0.75 eV": 53, "1 eV": 36, "1.25 eV": 24, "1.5 eV": 21, "2 eV": 17, "3 eV": 11, "5 eV": 7.1}, "plasmonic_quality_−ε1/ε2_at_633_nm": 0.23, "colour_CIELAB": {"L*": 79, "a*": -1, "b*": 7, "C*": 7}, "sunlight_absorbed_by_an_opaque_piece_percent": 39, "daylight_through_a_10_nm_film_percent": 28, "width_of_hyperbolic_range_eV": 0.0, "absorption_of_a_small_sphere_in_water_um2_per_um3": {"400 to 700 nm": 20, "700 to 1350 nm": 5.6}, "mean_interband_ε2_from_800_to_2500_nm": 40}, "ground_state": {"method": "r²SCAN", "program": "dft", "energy_above_hull_meV_per_atom": 117, "magnetic_order": "none"}, "notes_on_the_results": {"notes": ["The free electrons' plasma energy is 3.91 eV (5.4 along b, 3.4 at 23° from c and 2.4 at 38° from a). The plasmon is given for light polarised in the direction in which the crystal conducts best. That polarisation's ε₁ first rises through zero at 3.68 eV, but with an ε₂ of 7.7 that is too damped to count as a plasmon. The lowest zero that is sharp, or has little loss, is the plasmon at 16.75 eV.", "For light polarised in the direction in which the crystal conducts best, the ε₂ of the transitions between bands is already over 1 at 0.3 eV, the lowest energy that is looked at, so no onset is given. A clear window, in which it stays under 1 just above the plasmon, is looked for only where the plasmon lies under 5 eV.", "At 633 nm, by axis, ε is −9.8 + 16i along b, −2.1 + 18i at 31° from a and −0.20 + 20i at 46° from c. Depending on the polarisation, the reflectance runs from 54 to 65%, a contrast of 11 points.", "The absorption of a small sphere of it in water has no strong, clear peak between 0.5 and 5 eV, but rises to 65 μm² per μm³ by 5 eV. The sphere's plasmon needs ε₁ near −3.5 and a small ε₂.", "From 2.71 eV to 4.55 eV, ε₁ is negative for one polarisation and positive for another, and that is the widest of several such stretches. But to count as hyperbolic it has to be larger in size than ε₂ in both, and no such range is 0.05 eV wide. Within that stretch it comes nearest at 3.62 eV, where ε is −1.4 + 9.6i at 16° from c and 1.4 + 9.6i at 31° from a."]}, "run_times": {"this_property": ["r²SCAN single point with independent-particle optics (18 atoms, 240 k-points, 224 bands, k·p interpolation between the k-points): 94 s on 16 vCPUs (AMD EPYC)."]}}